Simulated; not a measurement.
{"material": "amorphous Hf₀.₇Mg₀.₃O₁.₇ on monolayer WSe₂", "family": "amorphous insulators on monolayer channels", "design": {"channel": "WSe2", "host": "Hf", "guest": "Mg", "share": 0.3, "nitrogen": 0}, "what": "one periodic stack of amorphous Hf₀.₇Mg₀.₃O₁.₇ and monolayer WSe₂, with two interfaces", "formula": "Hf33Mg14W12H8O84Se24", "method": "A stack is periodic, with one perfect trigonal prismatic sheet of 12 formula units between the two faces of a film of the insulator. The film was melted and quenched alone by the learned potential PET-MAD, with every mass set to 25 u, and four hydrogens on each face, which extra anions balance (two H₂O in an oxide). Restraints kept it within 21 Å, the anions apart, and each hydrogen on an anion near its face. That potential, with D3's dispersion, laid the sheet on the film and set the stack's height. Then r²SCAN+rVV10 relaxed its atoms for up to about eight steps at Γ, and r²SCAN at one other k-point lined up the sheet and the film's middle by the potentials at their atoms. The insulator's edges are medians over 6 cells of the glass alone, which PET-MAD quenched and r²SCAN relaxed. They are from PBE0 with 1/ε∞ of exact exchange, in one snapshot of PET-MAD's zero-point and 300 K vibrations. The sheet is cut from the 2H crystal, as r²SCAN+rVV10 relaxes that. Its edges are the free sheet's in HSE06, each moved as spin–orbit coupling moves r²SCAN's. The code is our DFT code, but for the crystal, the spin–orbit shifts and the glass's ε∞, which are VASP's.", "check_against_measurements": {"summary": "This method failed its check, against 20 barriers for holes by photoemission on MoS₂ and WS₂ of one or more layers. A change of insulator was 1.31 eV off (root mean square), where 0.5 was allowed and predicting no change gives 1.28. The values were 1.0 eV off, and the worst, one each of TiO₂ and ZnO, 2.5 eV. Three changes of channel on silica were 0.95 eV off, against 0.57. Six conduction edges by internal photoemission were from 0.4 eV too low to 1.4 eV too high. These figures are from before hydrogen was tethered to the anions in the melt. The channel's gap, which the barrier for electrons subtracts, is unchecked, as are the density, the permittivity and the bonds.", "properties": {}}, "caveats": ["The barriers rest on the dipoles of the film's faces, which the potential and the assumed amount of hydrogen set, and the standard errors leave that out. The potential feels no long-range field, and nothing keeps a film unpolarised. So a stack's barriers are for the film's middle, between faces whose own can differ by 2 eV. An insulator that is grown on a sheet may meet it quite differently, and its screening of the sheet's gap isn't included.", "A stack has a gap if r²SCAN gives it over 0.3 eV at its one k-point. The others are averaged in, and the mean is unsound if they are the majority.", "By our own rule, a cell is partly crystallised if its cations' strongest Bragg peak is over half a perfect crystal's. Glassy ones have 0.15 to 0.4 of it, and some lie between.", "The hybrid's gaps of these glasses can miss those of real films by about 2 eV either way. Silica's is 9.9 eV against a measured 8.9 (Afanas'ev and Stesmans, 2000).", "The quick quench leaves defects in some films, such as molecules of water, or silicon with under four anions."], "this_stack": {"electron_barrier_ev": 2.01, "hole_barrier_ev": 2.314, "r2scan_gap_at_one_k_point_ev": 2.22}, "mean_of_all_stacks": {"electron_barrier_ev": 1.982, "hole_barrier_ev": 2.342, "percent_with_a_gap": 100.0}, "partly_crystallised": false, "strongest_bragg_peak_of_the_cations": 0.497, "closest_pair_across_without_hydrogen": {"atoms": "Se–O", "angstrom": 2.93}, "hydrogens_on_no_anion": 0, "oxygens_with_two_or_more_hydrogens": 0, "quench_ps": 15.0, "structure_from_learned_potential": {"lattice_angstrom": [[11.424, 0.0, 0.0], [-5.712, 9.894, 0.0], [0.0, 0.0, 22.813]], "sites_fractional": [["W", 0.119, 0.6814, 0.0727], ["Se", 0.7854, 0.349, 0.0015], ["Se", 0.7885, 0.3496, 0.1446], ["W", 0.2861, 0.0151, 0.0727], ["Se", 0.9536, 0.6816, 0.9992], ["Se", 0.9521, 0.6811, 0.1454], ["W", 0.1208, 0.1834, 0.0713], ["Se", 0.787, 0.8482, 0.9993], ["Se", 0.7865, 0.8491, 0.1445], ["W", 0.2876, 0.5158, 0.0716], ["Se", 0.9528, 0.1823, 0.9979], ["Se", 0.953, 0.1832, 0.1429], ["W", 0.4526, 0.8484, 0.0728], ["Se", 0.1213, 0.5169, 0.9986], ["Se", 0.1208, 0.5147, 0.1446], ["W", 0.4532, 0.3489, 0.0718], ["Se", 0.1208, 0.0149, 0.9998], ["Se", 0.1188, 0.0163, 0.1449], ["W", 0.6191, 0.6809, 0.0718], ["Se", 0.2879, 0.3491, 0.9984], ["Se", 0.2865, 0.3488, 0.1447], ["W", 0.7857, 0.0157, 0.0712], ["Se", 0.4541, 0.6833, 0.9989], ["Se", 0.4537, 0.6815, 0.1453], ["W", 0.6181, 0.1808, 0.0732], ["Se", 0.286, 0.8482, 0.9997], ["Se", 0.2849, 0.8483, 0.1463], ["W", 0.7866, 0.517, 0.0725], ["Se", 0.4531, 0.1811, 0.9994], ["Se", 0.4514, 0.1819, 0.1449], ["W", 0.9536, 0.8476, 0.0722], ["Se", 0.6203, 0.5152, 0.9988], ["Se", 0.6192, 0.515, 0.1448], ["W", 0.9553, 0.3501, 0.0714], ["Se", 0.6173, 0.0159, 0.0002], ["Se", 0.6204, 0.0148, 0.1447], ["O", 0.578, 0.92, 0.5481], ["O", 0.2608, 0.6392, 0.8164], ["Hf", 0.6273, 0.0399, 0.8337], ["O", 0.4546, 0.9697, 0.3851], ["Hf", 0.6558, 0.3718, 0.5554], ["O", 0.9585, 0.4279, 0.7977], ["O", 0.0082, 0.2867, 0.3405], ["O", 0.0887, 0.5401, 0.5285], ["O", 0.9097, 0.1077, 0.827], ["O", 0.2477, 0.1381, 0.8508], ["Hf", 0.6061, 0.4271, 0.3214], ["O", 0.3943, 0.3437, 0.2932], ["O", 0.6802, 0.7468, 0.5707], ["O", 0.3377, 0.7232, 0.4839], ["Hf", 0.6976, 0.788, 0.3782], ["Hf", 0.1135, 0.1814, 0.8032], ["O", 0.0129, 0.5892, 0.6795], ["O", 0.9555, 0.9586, 0.5917], ["Hf", 0.4939, 0.4119, 0.7477], ["O", 0.5851, 0.585, 0.3547], ["O", 0.6741, 0.9465, 0.8905], ["Hf", 0.1822, 0.3404, 0.6789], ["O", 0.1193, 0.7739, 0.7707], ["Hf", 0.0746, 0.1515, 0.5573], ["O", 0.5007, 0.2299, 0.3685], ["O", 0.809, 0.4188, 0.5015], ["O", 0.534, 0.7312, 0.6683], ["Mg", 0.3035, 0.4943, 0.8189], ["O", 0.6756, 0.84, 0.4615], ["O", 0.0291, 0.0541, 0.4754], ["O", 0.0918, 0.0512, 0.3547], ["O", 0.9355, 0.778, 0.4892], ["O", 0.733, 0.2131, 0.356], ["Hf", 0.1493, 0.798, 0.6686], ["O", 0.7561, 0.2434, 0.8718], ["Hf", 0.554, 0.5808, 0.6209], ["Hf", 0.8184, 0.3587, 0.4185], ["Hf", 0.6254, 0.7566, 0.7494], ["O", 0.5591, 0.876, 0.7796], ["O", 0.4274, 0.5451, 0.464], ["O", 0.0788, 0.3224, 0.6016], ["Hf", 0.7499, 0.0482, 0.4831], ["Mg", 0.6689, 0.2155, 0.6781], ["Mg", 0.9567, 0.2954, 0.8544], ["Hf", 0.9361, 0.3474, 0.552], ["Mg", 0.8246, 0.9269, 0.8678], ["Hf", 0.1773, 0.7457, 0.5226], ["O", 0.2255, 0.7183, 0.3183], ["O", 0.4042, 0.2037, 0.7233], ["O", 0.1741, 0.3183, 0.492], ["O", 0.6068, 0.282, 0.2633], ["Mg", 0.9774, 0.9824, 0.6801], ["Mg", 0.363, 0.8283, 0.7881], ["O", 0.8475, 0.5936, 0.7756], ["Mg", 0.4013, 0.144, 0.8056], ["O", 0.9502, 0.7869, 0.6869], ["O", 0.2813, 0.5061, 0.2902], ["O", 0.5171, 0.2836, 0.4842], ["O", 0.7617, 0.8947, 0.3079], ["Mg", 0.225, 0.5108, 0.4866], ["O", 0.2936, 0.7822, 0.5988], ["O", 0.8687, 0.1296, 0.553], ["O", 0.6512, 0.0441, 0.2725], ["Hf", 0.9146, 0.6219, 0.3209], ["Mg", 0.9516, 0.9211, 0.2983], ["O", 0.5188, 0.2007, 0.6027], ["O", 0.0276, 0.2226, 0.7284], ["Hf", 0.0945, 0.4868, 0.3241], ["O", 0.7524, 0.5599, 0.2727], ["Hf", 0.3872, 0.5224, 0.3706], ["O", 0.7547, 0.5649, 0.6015], ["O", 0.981, 0.5231, 0.2712], ["O", 0.268, 0.0662, 0.4258], ["O", 0.0586, 0.7641, 0.5849], ["Hf", 0.3439, 0.1872, 0.6399], ["O", 0.1441, 0.3371, 0.8563], ["Hf", 0.543, 0.1051, 0.3138], ["O", 0.5537, 0.3369, 0.8143], ["Hf", 0.0545, 0.9175, 0.4295], ["O", 0.7196, 0.1792, 0.7633], ["O", 0.3965, 0.3963, 0.6601], ["Mg", 0.6761, 0.9159, 0.6284], ["O", 0.3372, 0.0409, 0.2923], ["Hf", 0.4541, 0.0974, 0.4518], ["O", 0.1651, 0.7978, 0.4367], ["O", 0.7881, 0.9393, 0.6982], ["Mg", 0.0368, 0.2084, 0.4218], ["O", 0.7474, 0.4754, 0.3801], ["O", 0.9756, 0.8762, 0.8733], ["Mg", 0.3417, 0.6727, 0.6519], ["Hf", 0.293, 0.1593, 0.3477], ["O", 0.7929, 0.4822, 0.8839], ["Hf", 0.1144, 0.5862, 0.7592], ["O", 0.9826, 0.5188, 0.3845], ["Mg", 0.2107, 0.8526, 0.2707], ["O", 0.06, 0.0005, 0.76], ["O", 0.919, 0.2769, 0.4644], ["O", 0.6471, 0.142, 0.4723], ["O", 0.29, 0.9906, 0.6433], ["Hf", 0.7583, 0.39, 0.8055], ["Hf", 0.3207, 0.7675, 0.394], ["Hf", 0.8272, 0.5679, 0.6867], ["O", 0.3292, 0.3286, 0.3998], ["O", 0.29, 0.7704, 0.7089], ["O", 0.481, 0.7338, 0.3745], ["Hf", 0.8815, 0.7701, 0.568], ["O", 0.1494, 0.1498, 0.6476], ["O", 0.7814, 0.7988, 0.8014], ["O", 0.2085, 0.5169, 0.7021], ["O", 0.358, 0.9692, 0.5166], ["Hf", 0.511, 0.7285, 0.5148], ["O", 0.6452, 0.5887, 0.7014], ["O", 0.8285, 0.0471, 0.4015], ["O", 0.0274, 0.8032, 0.2825], ["O", 0.2255, 0.5409, 0.3987], ["O", 0.5234, 0.4491, 0.5535], ["Hf", 0.9635, 0.8074, 0.7873], ["O", 0.6901, 0.3824, 0.7144], ["Hf", 0.3729, 0.3458, 0.4912], ["Hf", 0.4487, 0.9824, 0.5962], ["O", 0.7914, 0.3306, 0.6071], ["O", 0.2771, 0.1993, 0.5526], ["O", 0.4395, 0.0045, 0.8306], ["O", 0.9609, 0.0884, 0.2605], ["Mg", 0.8375, 0.1032, 0.7432], ["O", 0.282, 0.3385, 0.762], ["O", 0.5972, 0.0302, 0.6516], ["O", 0.4909, 0.5737, 0.7884], ["O", 0.3988, 0.5975, 0.5795], ["Hf", 0.8225, 0.1016, 0.3178], ["O", 0.8835, 0.793, 0.3764], ["H", 0.3287, 0.5711, 0.2596], ["H", 0.0456, 0.1717, 0.2604], ["H", 0.6825, 0.3149, 0.2366], ["H", 0.3735, 0.3512, 0.2528], ["H", 0.7902, 0.5654, 0.8851], ["H", 0.0601, 0.9228, 0.894], ["H", 0.281, 0.1909, 0.8862], ["H", 0.7438, 0.2739, 0.9099]]}, "structure_after_r2scan": {"lattice_angstrom": [[11.424, 0.0, 0.0], [-5.712, 9.894, 0.0], [0.0, 0.0, 22.813]], "sites_fractional": [["W", 0.0995, 0.7032, 0.072], ["Se", 0.7672, 0.3715, 0.0009], ["Se", 0.7706, 0.3728, 0.1444], ["W", 0.2681, 0.0391, 0.0723], ["Se", 0.9341, 0.7047, 0.9988], ["Se", 0.9338, 0.7032, 0.1462], ["W", 0.1012, 0.2054, 0.072], ["Se", 0.7708, 0.8719, 0.9997], ["Se", 0.7678, 0.8723, 0.1454], ["W", 0.2695, 0.5401, 0.0709], ["Se", 0.935, 0.2049, 0.9979], ["Se", 0.9339, 0.2063, 0.1445], ["W", 0.4354, 0.8716, 0.0716], ["Se", 0.1021, 0.5394, 0.9975], ["Se", 0.1035, 0.5383, 0.1447], ["W", 0.4354, 0.3724, 0.0719], ["Se", 0.1016, 0.0385, 0.9996], ["Se", 0.1027, 0.0394, 0.1457], ["W", 0.6015, 0.7048, 0.0718], ["Se", 0.2687, 0.3716, 0.9984], ["Se", 0.2683, 0.3734, 0.1447], ["W", 0.7675, 0.0389, 0.0715], ["Se", 0.4368, 0.7067, 0.9976], ["Se", 0.4354, 0.7052, 0.145], ["W", 0.6, 0.2038, 0.0727], ["Se", 0.2672, 0.8715, 0.9991], ["Se", 0.2671, 0.8702, 0.1452], ["W", 0.7679, 0.5398, 0.0724], ["Se", 0.4348, 0.2049, 0.9987], ["Se", 0.434, 0.2053, 0.1452], ["W", 0.936, 0.8709, 0.0731], ["Se", 0.6017, 0.5386, 0.9984], ["Se", 0.6011, 0.5389, 0.1456], ["W", 0.9372, 0.3727, 0.0714], ["Se", 0.6007, 0.0391, 0.9986], ["Se", 0.6007, 0.0375, 0.1447], ["O", 0.583, 0.9168, 0.5482], ["O", 0.2639, 0.6345, 0.8169], ["Hf", 0.6317, 0.0388, 0.8346], ["O", 0.4569, 0.9635, 0.3854], ["Hf", 0.6621, 0.3671, 0.5561], ["O", 0.9608, 0.4244, 0.7981], ["O", 0.0099, 0.2791, 0.3422], ["O", 0.093, 0.5348, 0.5284], ["O", 0.911, 0.1028, 0.8252], ["O", 0.2493, 0.1331, 0.85], ["Hf", 0.6028, 0.4198, 0.325], ["O", 0.3962, 0.3138, 0.2834], ["O", 0.686, 0.7443, 0.5732], ["O", 0.342, 0.7187, 0.4856], ["Hf", 0.7095, 0.7946, 0.379], ["Hf", 0.1154, 0.1767, 0.8014], ["O", 0.0184, 0.5853, 0.6798], ["O", 0.963, 0.9559, 0.5904], ["Hf", 0.4984, 0.4071, 0.7468], ["O", 0.5949, 0.5895, 0.3532], ["O", 0.6802, 0.95, 0.8931], ["Hf", 0.187, 0.3369, 0.6778], ["O", 0.1214, 0.7696, 0.7707], ["Hf", 0.0824, 0.1492, 0.5561], ["O", 0.5066, 0.2182, 0.3702], ["O", 0.8135, 0.4077, 0.502], ["O", 0.5351, 0.7243, 0.6689], ["Mg", 0.3051, 0.4885, 0.8166], ["O", 0.688, 0.8345, 0.4655], ["O", 0.0247, 0.0471, 0.4751], ["O", 0.0997, 0.0498, 0.3551], ["O", 0.9462, 0.7748, 0.4905], ["O", 0.737, 0.2033, 0.3553], ["Hf", 0.1535, 0.7943, 0.6696], ["O", 0.7605, 0.2441, 0.8724], ["Hf", 0.5568, 0.5756, 0.6204], ["Hf", 0.8208, 0.3468, 0.4185], ["Hf", 0.6294, 0.7508, 0.7491], ["O", 0.5681, 0.8726, 0.7815], ["O", 0.4335, 0.5401, 0.4662], ["O", 0.093, 0.3239, 0.5978], ["Hf", 0.7581, 0.0419, 0.4843], ["Mg", 0.6706, 0.2093, 0.6793], ["Mg", 0.9584, 0.2904, 0.8535], ["Hf", 0.9391, 0.342, 0.5521], ["Mg", 0.8267, 0.9244, 0.8672], ["Hf", 0.1806, 0.7403, 0.5236], ["O", 0.2287, 0.7098, 0.3197], ["O", 0.4093, 0.1987, 0.7225], ["O", 0.1846, 0.3106, 0.486], ["O", 0.6091, 0.275, 0.265], ["Mg", 0.9815, 0.9783, 0.6789], ["Mg", 0.3707, 0.8236, 0.789], ["O", 0.8515, 0.5907, 0.7743], ["Mg", 0.4042, 0.1395, 0.8054], ["O", 0.9524, 0.7817, 0.6861], ["O", 0.2863, 0.4886, 0.2964], ["O", 0.5276, 0.2781, 0.4848], ["O", 0.7705, 0.8909, 0.3055], ["Mg", 0.2326, 0.5045, 0.4896], ["O", 0.2963, 0.7769, 0.5998], ["O", 0.8744, 0.1275, 0.5554], ["O", 0.6558, 0.0378, 0.2702], ["Hf", 0.9142, 0.6069, 0.3209], ["Mg", 0.9595, 0.9173, 0.2987], ["O", 0.5241, 0.1959, 0.6031], ["O", 0.0295, 0.2168, 0.7258], ["Hf", 0.1015, 0.4798, 0.3257], ["O", 0.7508, 0.5453, 0.2743], ["Hf", 0.4012, 0.5323, 0.375], ["O", 0.7608, 0.5602, 0.6006], ["O", 0.9831, 0.5096, 0.2724], ["O", 0.2747, 0.0725, 0.4297], ["O", 0.0631, 0.759, 0.5861], ["Hf", 0.3478, 0.182, 0.6391], ["O", 0.1454, 0.3315, 0.8544], ["Hf", 0.5486, 0.0974, 0.3134], ["O", 0.5565, 0.3333, 0.814], ["Hf", 0.0608, 0.9158, 0.4304], ["O", 0.7233, 0.1752, 0.7636], ["O", 0.4007, 0.3913, 0.6593], ["Mg", 0.6784, 0.9078, 0.6287], ["O", 0.3402, 0.0319, 0.2932], ["Hf", 0.4601, 0.0912, 0.4517], ["O", 0.1731, 0.7983, 0.4373], ["O", 0.7912, 0.9309, 0.6982], ["Mg", 0.0391, 0.2001, 0.4203], ["O", 0.7479, 0.4634, 0.3816], ["O", 0.9836, 0.8813, 0.8724], ["Mg", 0.3441, 0.6671, 0.6526], ["Hf", 0.3016, 0.1542, 0.3472], ["O", 0.7953, 0.4873, 0.8828], ["Hf", 0.1172, 0.5832, 0.7601], ["O", 0.9853, 0.5085, 0.3854], ["Mg", 0.212, 0.8434, 0.2731], ["O", 0.064, 0.996, 0.7583], ["O", 0.9228, 0.2654, 0.4645], ["O", 0.6535, 0.1335, 0.4708], ["O", 0.2932, 0.9861, 0.6431], ["Hf", 0.7626, 0.3903, 0.8055], ["Hf", 0.3223, 0.7635, 0.396], ["Hf", 0.8319, 0.5629, 0.6858], ["O", 0.3661, 0.3398, 0.3937], ["O", 0.2947, 0.767, 0.7099], ["O", 0.4926, 0.7399, 0.3808], ["Hf", 0.8876, 0.7667, 0.5686], ["O", 0.1543, 0.1463, 0.6465], ["O", 0.7832, 0.7913, 0.8026], ["O", 0.211, 0.5109, 0.7036], ["O", 0.3638, 0.9639, 0.5172], ["Hf", 0.5173, 0.7265, 0.5147], ["O", 0.6504, 0.5845, 0.7004], ["O", 0.8221, 0.0308, 0.3993], ["O", 0.0278, 0.7917, 0.2846], ["O", 0.2324, 0.5409, 0.4006], ["O", 0.5284, 0.4439, 0.5527], ["Hf", 0.9665, 0.8046, 0.7872], ["O", 0.694, 0.3784, 0.7147], ["Hf", 0.3833, 0.3387, 0.4885], ["Hf", 0.4523, 0.9771, 0.5969], ["O", 0.7968, 0.3269, 0.6086], ["O", 0.2836, 0.196, 0.5514], ["O", 0.4439, 0.0011, 0.8307], ["O", 0.9695, 0.0863, 0.2588], ["Mg", 0.839, 0.0972, 0.742], ["O", 0.2844, 0.3311, 0.7603], ["O", 0.6003, 0.0233, 0.6525], ["O", 0.4928, 0.5675, 0.7869], ["O", 0.4036, 0.5943, 0.5791], ["Hf", 0.8266, 0.0947, 0.3153], ["O", 0.8906, 0.7946, 0.379], ["H", 0.301, 0.4466, 0.263], ["H", 0.0544, 0.1699, 0.2574], ["H", 0.6917, 0.3154, 0.2423], ["H", 0.4072, 0.2806, 0.2458], ["H", 0.7769, 0.5607, 0.8846], ["H", 0.0731, 0.938, 0.8882], ["H", 0.2828, 0.1871, 0.8851], ["H", 0.7465, 0.2752, 0.91]]}, "definitions": "The barrier for holes is the channel's valence edge less the insulator's, and that for electrons is the insulator's conduction edge less the channel's. By our own rule, the glass's valence edge passes over one filled level for every 20 anions, which in oxides usually puts it 0.2 to 0.7 eV under the highest, and with nitrogen can put it further. Its conduction edge passes over up to as many empty levels that are spread over fewer than ten atoms.", "run_times": ["r²SCAN and HSE06 on the channel in our DFT code, 2 runs (3 to 12 atoms): 24 to 45 s each on 16 vCPUs (AMD EPYC, Intel Xeon).", "melt, quench and vibrations of the glass with PET-MAD, 6 runs (108 atoms): 838 to 2,374 s each on 4 vCPUs (AMD EPYC, Intel Xeon).", "r²SCAN relaxation of the glass in our DFT code, 6 runs (108 atoms): 96 to 877 s each on 16 vCPUs (AMD EPYC).", "levels of the glass in our DFT code, once with HSE06 and twice with dielectric-dependent PBE0, 6 runs (108 atoms): 447 to 866 s each on 16 vCPUs (AMD EPYC).", "melt and quench of the film with PET-MAD, 16 runs (139 atoms): 1,595 to 2,445 s each on 4 vCPUs (AMD EPYC).", "relaxation of the sheet on the film with PET-MAD and D3, 16 runs (175 atoms): 423 to 785 s each on 4 vCPUs (AMD EPYC).", "r²SCAN+rVV10 relaxation of the stack in our DFT code, 16 runs (175 atoms): 116 to 274 s each on 16 vCPUs (AMD EPYC, Intel Xeon)."]}